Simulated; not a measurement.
{"formula": "Ag2ReF7", "space_group": "C2/c", "property": "magnetic ground state among collinear orders", "method": {"name": "r²SCAN", "program": "dft", "known_error": "On insulators without a U in our tests, it told rightly whether a magnet has a net moment or is an antiferromagnet in 124 of 135, missed measured ordered moments by 0.4 μB on average, and gave an order to 9 of 22 that really have none. Its competing phases and elements may have used any of our builds. Put on one zero, their energies agreed within 0.13 meV per atom in nine of ten, but about one magnetic run in fifty ended in another state."}, "notes": ["The moments are spins alone, and a site's is that within a sphere whose radius is about 0.4 of its atom's shortest bond. That holds only a third to three quarters of a 4d or 5d ion's spin.", "A label such as F2 counts that element's sites, in the structure's order.", "The values with spin–orbit coupling rest on a further run, with no atom moved and the spins started along c. All the others leave it out.", "With spin–orbit coupling a gap in r²SCAN is usually too narrow, so it needn't be nearer the real one than the gap without.", "The magnetic orders were compared without spin–orbit coupling, which is strong on Re, and can change which is lowest."], "caution": "Some of these results are doubtful; see the notes after them.", "structure": {"cell": {"a": 12.986, "b": 6.303, "c": 8.854, "beta": 129.51}, "sites": [["Ag", "8f", 0.1883, 0.0696, 0.2729], ["Re", "4e", 0, 0.6118, 0.25], ["F", "4e", 0, 0.9209, 0.25], ["F", "8f", 0.0884, 0.3451, 0.0258], ["F", "8f", 0.1157, 0.3633, 0.3744], ["F", "8f", 0.161, 0.3137, 0.7885]], "relaxed_in": "r²SCAN", "starting_structure": "a calculated one from the Alexandria database"}, "values": {"magnetic_order": "antiferromagnetic", "kind_of_order_is_decided_in_this_method": true, "net_moment_μB_per_formula_unit": 0.0, "site_moments_μB": {"Re": [0.97, -0.97], "F2": [0.06, -0.06], "F3": [0.03, -0.03], "F4": [0.04, -0.04]}, "with_spin_orbit": {"sizes_of_spin_moments_μB": {"Re": 0.95}}, "without_it_on_the_same_k_points": {"sizes_of_spin_moments_μB": {"Re": 0.98}}, "list_of_orders": [{"order": "the ground state's order (spins opposed in all of the Re–Re pairs at 4.65 Å and all at 5.31 Å)", "energy_meV_per_magnetic_atom": -5.6}, {"order": "spins opposed in all of the Re–Re pairs at 4.65 Å and half at 5.31 Å", "energy_meV_per_magnetic_atom": -5.5}, {"order": "spins opposed in all of the Re–Re pairs at 4.65 Å and none at 5.31 Å", "energy_meV_per_magnetic_atom": -5.3}, {"order": "spins opposed in half of the Re–Re pairs at 4.65 Å and none at 5.31 Å", "energy_meV_per_magnetic_atom": -3.1}, {"order": "parallel spins", "energy_meV_per_magnetic_atom": 0}]}, "ground_state": {"method": "r²SCAN", "program": "dft", "energy_above_hull_meV_per_atom": 4}, "notes_on_the_results": {"notes": ["By their coarse meshes of k-points, the list's energies can be several meV off.", "Spins are opposed in all of the Re–Re pairs at 4.65 Å and in all at 5.31 Å. The spins form alternating (001) layers, 3.4 Å apart.", "This is the lowest state found from 11 collinear starts. The list's distances and energies, per Re, are from rougher runs with fewer k-points, on the structure relaxed from parallel spins. With the full k-points, and relaxed only where that promised a gain, this state lies 5.6 meV per Re below parallel spins. Relaxing this order promised next to no gain, so its structure is the one to which the parallel start relaxed. The list leaves out further states, from −3.0 up.", "Without a U, the gap in r²SCAN of a compound with moments on an open d shell can be several times too narrow."]}}